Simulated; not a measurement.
{"subject": "Diffusion of one Ti adatom on Ni(111) under 3% of biaxial tension", "series": ["Adatoms on Ni(111) under 3% of biaxial tension, in which the adatom changes", "Ti adatoms on Ni(111), under strain, in which the biaxial strain changes"], "substrate": "The cell has Ni₆₄ and one adatom, in 10.35 × 10.35 Å at 60°, and is 22.0 Å high. It was cut from the fcc crystal (a = 3.554 Å in RPBE), with close-packed rows along x, and its lowest 32 atoms are held. In RPBE the slab's moments of over 0.3 μB are all parallel. The clean slab was relaxed in each semilocal method, also from one random shake, which found nothing lower by over 0.02 eV. No other reconstruction was tried, whatever the real face does.", "method": {"RPBE": "Plane-wave PAW in the DFT code, with a cutoff of 420 eV (the middle of a smooth one), 3 × 3 k-points centred on Γ, Gaussian smearing of 0.15 eV extrapolated to zero, and a dipole correction. Spin is collinear, with a free moment. Each site and saddle is converged to 0.03 eV/Å on DFT's own forces, and each saddle's DFT curvature along its path is negative or nearly zero, unless a doubt says otherwise. Forces had an SCF tolerance of 1e-6 eV an atom, which is looser than the default. Each energy had the default, and the program's search for lower electronic states. In a magnetic slab that search keeps the order of the slab's moments.", "r²SCAN+rVV10": "Converged in the same way at its own lattice constant (-2.5%), with a cutoff of 510 eV. Its points began at RPBE's, and it had no search of its own for other sites or paths.", "search": "The learned potential PET-OMat-S v1.0.0, corrected to this case's 11 RPBE points, proposed the structures. From 6 unlike places it found 2 sites and traced 2 paths between sites, and 4 exchanges with one surface atom, of which DFT followed the lowest if it came within about 0.6 eV of the hops. Every energy here is DFT's, but which sites a saddle joins, and the stability of each point in other directions, rest on that corrected potential. An exchange that DFT didn't follow can still end far below the adatom's lowest site.", "left_out": "The energies have no zero-point or thermal part, and no spin–orbit coupling. The cell is neutral, and the surface has no defects but those named."}, "known_errors": ["No measurement on a strained, capped, alloyed or partly covered metal was compared. Against 87 measured barriers on flat faces, mostly of metals, r²SCAN+rVV10's median error is 26% (0.08 eV), more often too high than too low, which misses our mark of 20%. Between cases that share an adatom or a substrate and differ by over 0.1 eV, it has the right order in 169 of 186 pairs, with a mean error of 47% of the mean difference. The measurements have errors too, and those of different laboratories sometimes differ severalfold. On the 67 that all three have, the median errors are 25% in r²SCAN+rVV10, 26% in PBEsol and 19% in RPBE.", "Against 26 measured adsorption energies of metal atoms, nearly all on metals, r²SCAN+rVV10's median error is 26% (0.53 eV; always guessing the measured median gives 15%), and it binds too strongly in 21. That misses our mark of 10%.", "A harder search from other starts, begun on another potential, was made for 24 random cases of this sort. It changed none of 31 barriers by over 0.03 eV, and 2 more had a value in only one of the searches. Rearranged structures are only met by chance, and it met one over 0.1 eV below the usual search's lowest in 1 of those cases. In one its lowest site was 1.6 eV (20%) higher.", "In 15 random cases on flat metals, two more layers with a finer k-mesh and more vacuum changed barriers by a mean of 0.01 eV (2% of their mean size) and at most 0.03 eV, and adsorption energies by a mean of 0.04 eV (1% or less of their mean size) and at most 0.14 eV. In 1 case the larger cell gave no barrier. In one more the two cells' lowest sites were unlike structures, 2.8 eV apart.", "In 11 random cases on flat metals, a wider cell changed barriers by a mean of 0.01 eV (3% of their mean size) and at most 0.07 eV, and adsorption energies by a mean of 0.04 eV (1% of their mean size) and at most 0.11 eV. In one more the two cells' lowest sites were unlike structures, 1.1 eV apart."], "meanings": "An adsorption energy is from the clean slab and the free atom, and is negative where the atom binds. A barrier for hopping is the highest saddle on the lowest route that was found from the adatom's lowest site to a copy of it, less that site's energy. A structure counts as rearranged, and not as a site, if an atom of the slab has left its place, or if the adatom lies over 2 Å below where it would touch the slab from above (by covalent radii).", "energies_eV": {"barrier for hopping, in the easiest direction": {"RPBE": 0.139, "r²SCAN+rVV10": 0.147}, "adsorption energy": {"RPBE": -4.932, "r²SCAN+rVV10": -4.946}}, "rates_per_second": {"about": "At 25, 100, 250 and 400 °C, for crossing one copy of that saddle from the site that its barrier counts from, by transition-state theory with no tunnelling or recrossing. Every method takes RPBE's prefactors, which treat the adatom alone, on a held slab, as a quantum harmonic oscillator. The prefactors haven't been checked against measurements, and an error of 0.1 eV in a barrier changes a rate 49-fold at 25 °C and 5.6-fold at 400 °C.", "hopping, in the easiest direction": {"prefactor": "3.1e12, 3.1e12, 3.1e12, 3.1e12 (from vibrations of 3.7, 3.8 and 7.6 THz at the site, and 4.7 and 7.5 THz across the saddle)", "RPBE": "1.4e10, 4.1e10, 1.4e11, 2.8e11", "r²SCAN+rVV10": "1.0e10, 3.2e10, 1.2e11, 2.4e11"}}, "routes_in_RPBE": {"barrier for hopping, in the easiest direction": "Routes of this height span the whole plane. On the corrected potential one of them has 2 moves, of 1.5 and 1.5 Å, and advances by (2.6, 0.0) Å."}, "sites_and_saddles_in_RPBE": {"lowest site": {"place": "an hcp hollow (above an atom of the second layer)", "nearest_neighbours_A": "3 Ni at 2.22", "height_over_the_clean_slab's_outermost_atom_A": 1.54, "most_displaced_atom_of_the_slab": "Ni, by 0.12 Å", "adatom's_Bader_charge_e": 1.04, "adatom's_Hirshfeld_moment_muB_along_the_top_layer's": -0.39, "change_in_the_work_function_eV": -0.88, "atoms_around_the_adatom_A": "Ti 0.00 0.00 0.00; Ni 1.39 0.80 -1.53; Ni -0.01 -1.61 -1.53; Ni -1.40 0.80 -1.53; Ni 2.56 -1.48 -1.50; Ni 0.00 2.96 -1.50; Ni -2.57 -1.48 -1.50; Ni 0.00 0.00 -3.51"}, "saddle of the hop": {"energy_over_the_lowest_site_eV": 0.139, "place": "0.3 Å from a bridge", "nearest_neighbours_A": "2 Ni at 2.17, 1 Ni at 2.41", "height_over_the_clean_slab's_outermost_atom_A": 1.58, "most_displaced_atom_of_the_slab": "Ni, by 0.15 Å", "adatom's_Bader_charge_e": 1.03, "adatom's_Hirshfeld_moment_muB_along_the_top_layer's": -0.49, "change_in_the_work_function_eV": -0.89, "adatom's_rough_share_of_the_motion_along_the_path": 0.85, "atoms_around_the_adatom_A": "Ti 0.00 0.00 0.00; Ni 0.48 1.40 -1.59; Ni -0.97 -1.11 -1.59; Ni 1.65 -0.95 -1.49; Ni -2.13 1.23 -1.51; Ni 0.40 -3.24 -1.55; Ni 3.00 1.27 -1.55; Ni -0.89 0.51 -3.56; Ni -3.50 -0.99 -1.57; Ni -0.89 3.52 -1.57; Ni 0.40 -1.72 -3.58; Ni 1.70 0.52 -3.58"}, "other site 1": {"energy_over_the_lowest_site_eV": 0.12, "place": "an fcc hollow (above no atom of the second layer)", "nearest_neighbours_A": "3 Ni at 2.22", "height_over_the_clean_slab's_outermost_atom_A": 1.6, "most_displaced_atom_of_the_slab": "Ni, by 0.09 Å", "adatom's_Bader_charge_e": 1.03, "adatom's_Hirshfeld_moment_muB_along_the_top_layer's": -0.47, "change_in_the_work_function_eV": -0.9, "atoms_around_the_adatom_A": "Ti 0.00 0.00 0.00; Ni 0.00 1.57 -1.57; Ni -1.36 -0.79 -1.57; Ni 1.36 -0.79 -1.57; Ni -2.58 1.49 -1.57; Ni 2.58 1.49 -1.57; Ni 0.00 -2.98 -1.57; Ni -1.29 0.74 -3.59; Ni 1.29 0.74 -3.59; Ni 0.00 -1.49 -3.59"}}, "clean_surface": {"work_function_eV": {"RPBE": 4.76, "r²SCAN+rVV10": 4.82}, "top_layer's_d_band_centre_from_the_Fermi_level_eV": {"RPBE": {"Ni": -1.34}}, "largest_Hirshfeld_moment_of_an_atom_muB": {"RPBE": 0.72, "r²SCAN+rVV10": 0.87}}, "free_atom": {"moment_muB": {"RPBE": 3.7, "r²SCAN+rVV10": 4.0}, "note": "Each is that method's lowest state, while the real atom has 2 unpaired electrons (by ASE's table)."}, "run_times": ["r²SCAN+rVV10 relaxation of a bulk metal in the DFT code (1 atoms): 9 s on 8 vCPUs (AMD EPYC).", "r²SCAN+rVV10 relaxation of a clean slab (64 atoms): 674 s on 16 vCPUs (AMD EPYC).", "RPBE relaxation of a bulk metal in the DFT code (1 atoms): 8 s on 8 vCPUs (AMD EPYC).", "RPBE relaxation of a clean slab, 2 runs (64 atoms): 36 to 296 s each on 16 vCPUs (AMD EPYC, AMD EPYC 9755).", "search for sites and paths on the learned potential PET-OMat-S v1.0.0 (65 atoms): 123 s on 8 vCPUs (Intel Xeon).", "RPBE single points that steer the search in the DFT code, 3 runs (65 atoms): 12 to 31 s each on one H100.", "search for sites and paths on the learned potential PET-OMat-S v1.0.0, corrected to the DFT points so far, 3 runs (65 atoms): 77 to 183 s each on 8 vCPUs (AMD EPYC).", "RPBE points that settle a minimum, and its search for lower states, in the DFT code, 2 runs (65 atoms): 34 to 44 s each on one H100.", "RPBE points that settle a saddle, and its search for lower states, in the DFT code (65 atoms): 34 s on one H100.", "RPBE single point of a clean slab, with the search for lower states, in the DFT code (64 atoms): 184 s on 16 vCPUs (AMD EPYC).", "RPBE states of a free atom in the DFT code (1 atoms): 65 s on 8 vCPUs (AMD EPYC).", "RPBE single points for the adatom's vibrations in the DFT code, 2 runs (65 atoms): 26 to 37 s each on one H100.", "r²SCAN+rVV10 single point of a clean slab, with the search for lower states, in the DFT code (64 atoms): 1,028 s on 16 vCPUs (AMD EPYC).", "r²SCAN+rVV10 states of a free atom in the DFT code (1 atoms): 75 s on 8 vCPUs (AMD EPYC).", "r²SCAN+rVV10 points that settle a minimum, and its search for lower states, in the DFT code, 2 runs (65 atoms): 52 to 91 s each on one H100.", "r²SCAN+rVV10 points that settle a saddle, and its search for lower states, in the DFT code (65 atoms): 112 s on one H100."]}